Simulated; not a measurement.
{"formula": "MgCoF6", "space_group": "P-31c", "property": "relaxed structure and formation energy", "method": {"name": "r²SCAN+U (U = 2.3 eV on Co)", "program": "dft", "known_error": "On oxides and halides with a U in our tests, it missed measured formation enthalpies by 0.03 eV per atom and volumes by 1% on average. Its competing phases and elements may have used any of our builds. Put on one zero, their energies agreed within 0.13 meV per atom in nine of ten, but about one magnetic run in fifty ended in another state."}, "notes": ["A learned potential took the relaxation's first steps, and DFT finished it. No distortion of lower symmetry was looked for, except any that an order of spins or orbitals brings, so the crystal may be unstable against one.", "The hull is built from a list of measured and predicted phases of these elements, in the same method. Most of those were relaxed by a learned potential and then loosely by DFT, which in a few left the potential's cell as it was.", "The energies of the metals with a U, and of O₂, F₂ and Cl₂, each have a shift that is fitted to measured formation enthalpies.", "In our tests on fluorides of Cr and Co, the method favoured the metal's higher valence by about 0.2 eV per metal atom, which bears on the energy above the hull.", "The formation energy is relative to hcp Mg, Co's fitted energy and F₂'s fitted energy.", "Its gap is called direct or indirect in the zone of the magnetic cell, which is twice as large as the crystal's primitive cell and folds its bands.", "In our tests on five chlorides and bromides, the gap in r²SCAN with a U was up to 1.5 eV too narrow. We have tested no fluoride, whose gap may be several eV too narrow.", "r²SCAN+U can choose the wrong magnetic order, or give one to a crystal that really has none."], "caution": "Some of these results are doubtful; see the notes after them.", "values": {"formation_energy_eV_per_atom": -2.52, "energy_above_hull_meV_per_atom": 11, "band_gap_eV": 1.92, "gap_is_direct": true, "least_direct_gap_eV": 1.92, "density_g_per_cm3": 3.75, "volume_Å3_per_atom": 10.91, "magnetic_order": "antiferromagnetic", "kind_of_order_is_decided_in_this_method": true, "net_moment_μB_per_formula_unit": 0.0, "dimensions_of_bonding": 3, "is_polar": false, "nearest_neighbours_Å": {"Co–F": 1.79, "Mg–F": 2.0}, "neighbours": {"Mg": "6 F at 2.00 Å [MgF₆ octahedron, angles 86 to 97°]", "Co": "6 F at 1.79 Å [CoF₆ octahedron]", "F": "1 Co at 1.79 Å and 1 Mg at 2.00 Å"}, "shortest_distances_of_other_pairs_Å": {"Mg–Co": 3.53}, "lowest_mixture_of_other_formulas": [{"formula": "CoF3", "space_group": "C2/c", "share_of_atoms": 0.5, "formation_energy_eV_per_atom": -2.131}, {"formula": "MgF2", "space_group": "P4_2/mnm", "share_of_atoms": 0.375, "formation_energy_eV_per_atom": -3.849, "structure_is_from": "the Materials Project"}, {"formula": "F2", "share_of_atoms": 0.125}], "energy_above_that_mixture_meV_per_atom": -11}, "structure": {"cell": {"a": 4.778, "c": 8.826}, "sites": [["Mg", "2c", "1/3", "2/3", 0.25], ["Co", "2b", 0, 0, 0], ["F", "12i", 0.0137, 0.3122, 0.1165]], "relaxed_in": "r²SCAN+U (U = 2.3 eV on Co)", "before_relaxation": {"source": "a calculated one from the Alexandria database", "space_group": "P-31c", "cell": {"a": 4.877, "c": 8.957}, "sites": [["Mg", "2c", "1/3", "2/3", 0.25], ["Co", "2b", 0, 0, 0], ["F", "12i", 0.0181, 0.3121, 0.1164]]}}, "notes_on_the_results": {"notes": ["Through its 6 F, Mg shares corners with 6 Co. Through its 6 F, Co shares corners with 6 Mg.", "The crystal lies 11 meV per atom above another structure of this formula, one from the Materials Project in space group R-3. That structure has a formation energy of −2.531 eV per atom and 11.2 Å³ per atom, and is listed with 8 atoms in its primitive cell. On its own mesh of k-points, that structure's gap is 1.9 eV in r²SCAN+U (a full calculation may find another magnetic order, and a gap that differs by about 1 eV).", "Occupations of the d shells' natural orbitals, out of 1 for each spin, with U = 2.3 eV on Co: Co, majority 1.00 × 2, 0.99, 0.44 × 2 and minority 1.00 × 2, 0.36 × 2, 0.22.", "The electrons with a U may settle in several states, and this is the lowest that a search found in this cell."]}, "run_times": {"relaxation_and_ground_state": ["The learned potential PET-OMat, first guess at the structure, which DFT may not use (16 atoms): 8 s on 4 vCPUs (Intel Xeon).", "r²SCAN+U single point, 14 runs: from 5 s (16 atoms, 75 k-points, light settings) to 17 s (16 atoms, 192 k-points, spin-polarised, light settings) on 4 vCPUs (AMD EPYC), summing to 2.7 min.", "r²SCAN+U single point, 13 runs (spin-polarised): from 8 s (16 atoms, 196 k-points, light settings) to 34 s (32 atoms, 160 k-points) on 16 vCPUs (AMD EPYC), summing to 3.3 min.", "r²SCAN+U relaxation, 4 runs (16 atoms, 75 k-points, spin-polarised): from 10 s (7 steps) to 12 s (8 steps) on 16 vCPUs (AMD EPYC), summing to 44 s.", "r²SCAN+U search for the lowest filling of the orbitals, 2 runs (spin-polarised, light settings): 18 s (32 atoms, 12 k-points) and 92 s (16 atoms, 18 k-points) on 4 vCPUs (AMD EPYC).", "r²SCAN+U single point with band energies, 2 runs (32 atoms, 160 k-points, spin-polarised): 37 s (bands at 70 k-points) and 39 s (bands at 27 k-points) on 16 vCPUs (AMD EPYC).", "Together these used 1.7 vCPU-hours."]}}